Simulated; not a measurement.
{"formula": "LaMnGe3", "space_group": "Cmmm", "property": "magnetic ground state among collinear orders", "method": {"name": "r²SCAN", "program": "dft", "known_error": "On metals of V to Ni other than oxides and halides in our tests, it told rightly whether a magnet has a net moment or is an antiferromagnet in 82 of 96, made strong magnets' net moments 14% too large on average, and gave moments to 13 of 22 that have no magnetic order. Its competing phases and elements may have used any of our builds. Put on one zero, their energies agreed within 0.13 meV per atom in nine of ten, but about one magnetic run in fifty ended in another state."}, "notes": ["The moments are spins alone, and a site's is that within a sphere whose radius is about 0.4 of its atom's shortest bond.", "A label such as Ge1 counts that element's sites, in the structure's order.", "Plain r²SCAN's moments in the antiferromagnetic metals that we tested were about right where the measured ones are large, but 1 to 2 μB too high where those are about 2 μB or less. Plain r²SCAN also gives moments, small or large, to many metals that have no magnetic order."], "caution": "Some of these results are doubtful; see the notes after them.", "values": {"magnetic_order": "antiferromagnetic", "kind_of_order_is_decided_in_this_method": true, "net_moment_μB_per_formula_unit": 0.0, "site_moments_μB": {"Mn": [3.13, -3.13], "Ge1": [0.08, -0.08], "Ge2": [0.08, -0.08], "Ge3": [0.03, -0.03]}, "list_of_orders": [{"order": "the ground state's order (spins opposed in none of the Mn–Mn pairs at 4.36 Å, none at 4.40 Å, all at 4.59 Å and all at 6.77 Å)", "energy_meV_per_magnetic_atom": -62}, {"order": "spins opposed in none of the Mn–Mn pairs at 4.36 Å, none at 4.40 Å, all at 4.59 Å and none at 6.77 Å", "energy_meV_per_magnetic_atom": -46}, {"order": "spins opposed in none of the Mn–Mn pairs at 4.36 Å, all at 4.40 Å, all at 4.59 Å and all at 6.77 Å", "energy_meV_per_magnetic_atom": -36}, {"order": "spins opposed in all of the Mn–Mn pairs at 4.36 Å, none at 4.40 Å, all at 4.59 Å and half at 6.77 Å", "energy_meV_per_magnetic_atom": -32}, {"order": "parallel spins", "energy_meV_per_magnetic_atom": 0}]}, "structure": {"cell": {"a": 4.368, "b": 21.893, "c": 4.417}, "sites": [["La", "4i", 0, 0.1677, 0], ["Mn", "4j", 0, 0.3952, 0.5], ["Ge", "4i", 0, 0.4437, 0], ["Ge", "4j", 0, 0.0563, 0.5], ["Ge", "4j", 0, 0.2812, 0.5]], "relaxed_in": "r²SCAN", "starting_structure": "a calculated one from the Alexandria database"}, "ground_state": {"method": "r²SCAN", "program": "dft", "energy_above_hull_meV_per_atom": 102}, "notes_on_the_results": {"notes": ["By their coarse meshes of k-points, the list's energies can be several meV off.", "Another structure of this formula, one built by analogy with a form of LaCrGe₃, in space group P6_3/mmc, lies 52 meV per atom below the crystal.", "Spins are parallel out to 4.42 Å, and opposed in all of the Mn–Mn pairs at 4.59 Å and in none at 6.21 Å. The spins form alternating (010) layers, 4.6 to 6.4 Å apart.", "This is the lowest state found from 12 collinear starts. The list's distances and energies, per Mn, are from rougher runs with fewer k-points, on the structure relaxed from parallel spins. With the two compared states relaxed and with the full k-points, this state lies 65 meV per Mn below parallel spins. The list leaves out further states, from −29 up."]}}